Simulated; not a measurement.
{"formula": "LiPd6Bi", "space_group": "P4/mmm", "property": "plasma frequency and Fermi velocity", "method": {"name": "r²SCAN", "program": "The DFT code and BoltzTraP2 26.3.1", "known_error": "In our tests on 28 metals, its plasma frequencies missed the measured ones by 13% in the median and were mostly too high, most of all in the magnets Fe and FeSn, at 1.7 and 2.6 times the measured."}, "notes": ["BoltzTraP2 interpolated the bands from 2574 irreducible k-points. The sums over the Fermi surface are at 300 K, without spin–orbit coupling. The plasma frequency is Drude's, unscreened. All electrons are taken to have one mean free path λ, which isn't calculated. Correlations that make electrons heavier are left out."], "structure": {"cell": {"a": 5.598, "c": 4.044}, "sites": [["Li", "1a", 0, 0, 0], ["Pd", "2f", 0, 0.5, 0], ["Pd", "4k", 0.2437, 0.2437, 0.5], ["Bi", "1c", 0.5, 0.5, 0]], "relaxed_in": "r²SCAN", "starting_structure": "a calculated one from the Alexandria database"}, "values": {"plasma_frequency_eV": 3.76, "rms_fermi_velocity_1e5_m_per_s": 3.73, "resistivity_times_mean_free_path_1e-16_ohm_m2": 16.1, "lowest_plasma_frequency_eV": 3.66, "highest_plasma_frequency_eV": 3.95, "resistivity_times_mean_free_path_along_best_axis_1e-16_ohm_m2": 16.0, "resistivity_times_mean_free_path_along_worst_axis_1e-16_ohm_m2": 16.3}, "ground_state": {"method": "r²SCAN", "program": "dft", "energy_above_hull_meV_per_atom": 22, "magnetic_order": "none"}, "notes_on_the_results": {"notes": ["The plasma frequency is 3.66 eV in the ab plane and 3.95 along c, with a root mean square of 3.76. On their own k-mesh, these sums have 0.62 states per eV and atom at the Fermi level.", "The resistivity times λ is 16.0 × 10⁻¹⁶ Ω m² in the ab plane and 16.3 along c, with a harmonic mean of 16.1."]}, "run_times": {"this_property": ["r²SCAN single point with band energies, 2 runs (8 atoms, 350 k-points): 23 s (bands at 164 k-points) and 29 s (bands at 70 k-points) on 4 vCPUs (Intel Xeon).", "r²SCAN single point with band energies, 9 runs (8 atoms, 350 k-points): from 8 s to 65 s (both of those: bands at 858 k-points) on 16 vCPUs, summing to 3.8 min.", "BoltzTraP2, band interpolation and Boltzmann transport, 5 runs (8 atoms, 7 bands): from 12 s (164 irreducible k-points) to 65 s (2,574 irreducible k-points) on 4 vCPUs (AMD EPYC), summing to 2.0 min.", "Together these used 71 vCPU-minutes."]}}